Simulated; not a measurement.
{"formula": "C21H14INO2S", "space_group": "P-1", "property": "Bader charges", "method": {"name": "r²SCAN+rVV10, with Bader's analysis of the density", "program": "our DFT code", "known_error": "In our tests on over 100 crystals, our DFT code's and VASP's mean charges of an element differed by 0.01 e in the median, and by about 0.3 e at most, in perchlorates, where our DFT code's match a calculation with all the electrons."}, "notes": ["Sites are numbered by element in the order of the structure's list, and are given only where an element's atoms differ by 0.05 e or more.", "A Bader charge is not an oxidation state: in a salt it's usually smaller, and in an alloy it also counts how the atoms share the space.", "Our own script averages the atoms' charges, and gives any maximum of the density on a bond between two like atoms of a non-metal or metalloid to those atoms.", "The values leave out spin–orbit coupling."], "caution": "The crystal's structure or ground state is in some doubt; see the notes after the results.", "structure": {"cell": {"a": 8.131, "b": 9.69, "c": 11.697, "alpha": 86.17, "beta": 83.26, "gamma": 78.6}, "sites": [["C", "2i", 0.0119, 0.0079, 0.213], ["C", "2i", 0.0025, 0.5751, 0.2297], ["C", "2i", 0.0417, 0.1127, 0.13], ["C", "2i", 0.034, 0.7181, 0.3921], ["C", "2i", 0.0752, 0.8339, 0.9476], ["C", "2i", 0.0704, 0.496, 0.1347], ["C", "2i", 0.1212, 0.1987, 0.5981], ["C", "2i", 0.1003, 0.6527, 0.2804], ["C", "2i", 0.1371, 0.0423, 0.7837], ["C", "2i", 0.1415, 0.6735, 0.486], ["C", "2i", 0.1707, 0.7692, 0.5621], ["C", "2i", 0.2092, 0.1406, 0.6983], ["C", "2i", 0.2259, 0.5331, 0.4948], ["C", "2i", 0.2252, 0.8841, 0.9453], ["C", "2i", 0.2349, 0.4967, 0.0867], ["C", "2i", 0.2512, 0.9883, 0.863], ["C", "2i", 0.2657, 0.6536, 0.2314], ["C", "2i", 0.2827, 0.7254, 0.644], ["C", "2i", 0.3353, 0.4891, 0.5781], ["C", "2i", 0.331, 0.578, 0.1342], ["C", "2i", 0.3645, 0.5855, 0.6526], ["H", "2i", -0.0056, 0.4326, 0.0995], ["H", "2i", 0.0495, 0.7528, 1.0119], ["H", "2i", 0.1239, 0.4292, 0.7314], ["H", "2i", 0.1026, 0.9686, 0.274], ["H", "2i", 0.1581, 0.152, 0.1261], ["H", "2i", 0.1096, 0.8788, 0.5544], ["H", "2i", 0.2056, 0.4584, 0.4355], ["H", "2i", 0.2877, 0.4333, 0.0134], ["H", "2i", 0.3169, 0.8433, 1.0053], ["H", "2i", 0.3084, 0.8008, 0.7005], ["H", "2i", 0.3433, 0.7127, 0.2704], ["H", "2i", 0.3996, 0.3801, 0.5838], ["H", "2i", 0.4534, 0.5525, 0.7159], ["H", "2i", 0.4583, 0.582, 0.0964], ["O", "2i", 0.431, 0.1719, 0.9151], ["O", "2i", 0.4216, 0.0269, 0.2022], ["N", "2i", 0.3586, 0.1609, 0.7119], ["S", "2i", 0.4256, 0.0723, 0.8301], ["I", "2i", 0.2627, 0.1371, 0.4407]], "relaxed_in": "r²SCAN+rVV10", "starting_structure": "a measured one from the Crystallography Open Database"}, "values": {"mean_charges_e": {"C": -0.01, "H": 0.07, "O": -1.36, "N": -1.36, "S": 3.08, "I": 0.2}, "charges_of_unlike_sites_e": {"C1": 0.0, "C2": -0.05, "C3": -0.01, "C4": 0.04, "C5": -0.02, "C6": -0.04, "C7": -0.26, "C8": -0.03, "C9": -0.03, "C10": -0.02, "C11": -0.03, "C12": 0.72, "C13": -0.04, "C14": 0.02, "C15": -0.04, "C16": -0.23, "C17": -0.04, "C18": -0.03, "C19": -0.03, "C20": -0.04, "C21": -0.04, "H1": 0.06, "H2": 0.07, "H3": 0.08, "H4": 0.09, "H5": 0.1, "H6": 0.05, "H7": 0.06, "H8": 0.06, "H9": 0.13, "H10": 0.05, "H11": 0.07, "H12": 0.08, "H13": 0.05, "H14": 0.06}, "mean_basin_volumes_Å3": {"C": 10.8, "H": 6.5, "O": 19.6, "N": 17.0, "S": 6.0, "I": 45.4}}, "ground_state": {"method": "r²SCAN+rVV10", "program": "our DFT code", "energy_above_hull_meV_per_atom": 280, "magnetic_order": "none"}, "notes_on_the_results": {"notes": ["The basins leave out 5% of the cell, where the density is under 0.001 electrons per bohr³.", "The remaining notes are on the crystal's structure and ground state.", "Its volume ends 7% smaller than in the measured structure from which it began. The calculation leaves out thermal and zero-point expansion.", "In our tests on crystals of molecules, so narrow a gap in r²SCAN+rVV10 was typically 25 to 40% narrower than HSE06's, which may itself be too narrow."]}, "run_times": {"this_property": ["Our DFT code, r²SCAN+rVV10 single point with Bader charges (80 atoms, 48 k-points): 1.7 min on 16 vCPUs (Intel Xeon)."]}}